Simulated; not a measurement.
{"title": "The residual resistivity of TaC (rock salt) with O on sites of C, 2.9 for each 100 of all its sites, which is 6% of its C sites", "composition, at.%": {"Ta": 50.0, "C": 47.1, "O": 2.9}, "the perfect crystal": "TaC (rock salt), Fm-3m (225)", "series": ["The residual resistivity of TaC (rock salt) with O on sites of C", "The residual resistivity of TaC (rock salt) with defects, about 3 for each 100 of all the crystal's sites", "The residual resistivity of carbides with O on sites of C, about 3 for each 100 of all the crystal's sites"], "method": "The Kubo–Greenwood formula, summed by our own script on the levels and velocities of plane-wave PAW DFT in VASP 6.6.1, in r²SCAN, PBEsol and LDA, all on structures that PBEsol relaxed at 520 eV on 2×2×2 k-points. Each method has one self-consistent run on each cell, on 8 other inequivalent k-points, at 400 eV, with a Gaussian smearing of 0.1 eV and the PBE PAW datasets C, O and Ta. The runs have no spin, and no moments were tried. A periodic cell conducts perfectly by itself, so each one's conductivity, as a mean over directions, was summed with an added scattering rate η of 0.1 to 0.5 eV (a Lorentzian's half width), and fitted to 1/(ρ + aη) + cη. The result is the cells' mean ρ, and the extrapolation is our own. The atoms are at rest, so it leaves out phonons, as well as grain boundaries, surfaces, spin–orbit coupling and localisation beyond the cell.", "structures found by": "Three supercells of different shapes each had 104 Ta and 104 C sites. In each, 6 random C atoms were replaced by O. Each cell was shaken and relaxed on the learned potential PET-MAD, and PBEsol then relaxed its atoms and its cell. The disorder is frozen in, and wasn't annealed. We didn't calculate whether the crystal would hold so much, or would hold it in this form, so a real film may instead have other defects, clusters or a second phase.", "our tests": "We compared about 680 of our results with about 3 defects for each 100 sites, in PBEsol, with the dilute limit by another method and program, which they needn't match exactly. In hosts with ample carriers, about 530 defects with no spin gave a median of 0.99 times that limit, with four fifths between 0.78 and 1.22 times, and all between 0.3 and 2.5. Another 70 weak scatterers, whose limit is under 5 µΩ·cm, gave 0.8 to 2.3 times, and 34 that were run with spin 0.2 to 1.9. In semimetals and other hosts with few carriers, 46 gave 0.1 to 3.3 times. That leaves out the cases that we call unresolved and ten whose guests lay in another place, and no larger amount was compared. The functionals share these errors, so their spread is no bound on them.", "lab check": "This method narrowly passed its lab check on crystals. r²SCAN (or PBEsol, for three with moments) was off by a factor of 1.32 on average, where our limit for passing is 1.35, against the measured residual resistivities of 21 crystals with 2 to 26% of vacancies or solutes. It gave 0.6 to 1.3 times the measured value, but 3.5 times for one nitride whose perfect crystal is unstable. It put in the right order all ten pairs that differ only in amount, and whose measured values differ by over 20%. None had interstitials or exchanged atoms, and none was of NiAl, TiN, Ru, Mo, Rh or Ir.", "results": {"r²SCAN": {"the residual resistivity, in µΩ·cm": 30.7, "the same from each cell alone, µΩ·cm": [29.7, 33.4, 29.1], "the same from η of 0.2 to 0.6 eV, µΩ·cm": 32.7, "the same for the perfect crystal, which should give zero, µΩ·cm": 0.1, "states at the Fermi level, per eV and atom": 0.3, "the perfect crystal's states there": 0.31}, "PBEsol": {"the residual resistivity, in µΩ·cm": 30.1, "the same from each cell alone, µΩ·cm": [29.5, 32.2, 28.5], "the same from η of 0.2 to 0.6 eV, µΩ·cm": 32.1, "the same for the perfect crystal, which should give zero, µΩ·cm": 0.1, "states at the Fermi level, per eV and atom": 0.31, "the perfect crystal's states there": 0.32}, "LDA": {"the residual resistivity, in µΩ·cm": 29.9, "the same from each cell alone, µΩ·cm": [29.3, 31.8, 28.5], "the same from η of 0.2 to 0.6 eV, µΩ·cm": 31.9, "the same for the perfect crystal, which should give zero, µΩ·cm": 0.1, "states at the Fermi level, per eV and atom": 0.31, "the perfect crystal's states there": 0.32}}, "the methods' range, as % of their mean": 3, "the resistivity over the number of defects for each 100 of all the sites, µΩ·cm": {"r²SCAN": 11, "PBEsol": 10, "LDA": 10}, "each element's rough share of the states at the Fermi level within the atoms' spheres, in r²SCAN, %": {"Ta": 86, "C": 13, "O": 1}, "the relaxed cells, in PBEsol": {"density, g/cm³": 14.6, "the perfect crystal's density, g/cm³": 14.6, "swelling over the perfect crystal with as many sites, % by volume (unsure by 0.5 points or more)": 0.3, "the largest principal strain of any cell against the perfect crystal, at equal volumes, % (unsure by up to 2 points)": 0.1, "rms move of the atoms from their sites, Å": 0.06, "shortest and typical distance from an atom of the first element to the nearest of the second, Å": {"O–O": [2.94, 4.69], "O–C": [3.04, 3.09], "O–Ta": [2.18, 2.3], "C–C": [3.08, 3.12], "C–Ta": [2.07, 2.2], "Ta–Ta": [2.95, 3.05]}}, "the first cell": {"vectors, Å": [[6.67, -8.893, 6.675], [-11.117, -6.673, -0.004], [4.441, -6.669, -11.118]], "atoms, Å": [["C", -2.24, -17.78, -4.45], ["C", -2.24, -8.9, -8.9], ["C", 6.67, -15.57, -2.22], ["C", 8.89, -13.34, -2.24], ["C", 0.01, -17.77, -2.25], ["C", 2.23, -11.12, -6.67], ["C", 4.44, -8.89, -6.67], ["C", -4.44, -13.33, -6.67], ["C", 2.2, -13.32, -4.47], ["C", 4.45, -11.12, -4.44], ["C", -4.46, -15.57, -4.44], ["C", 2.21, -15.58, -2.23], ["C", 4.43, -13.34, -2.22], ["C", 6.66, -11.11, -2.22], ["C", -2.21, -15.57, -2.24], ["C", -4.44, -8.92, -6.66], ["C", 4.45, -15.54, 0.0], ["C", 6.7, -13.34, 0.01], ["C", -2.23, -17.81, 0.01], ["C", -0.01, -8.9, -6.67], ["C", 2.22, -6.66, -6.66], ["C", -6.7, -11.12, -6.66], ["C", -2.22, -13.34, -4.46], ["C", -0.04, -11.11, -4.46], ["C", 2.23, -8.9, -4.45], ["C", 4.43, -6.66, -4.46], ["C", -4.43, -11.11, -4.46], ["C", 0.01, -13.36, -2.23], ["C", 2.23, -11.13, -2.2], ["C", 4.44, -8.88, -2.21], ["C", -4.47, -13.34, -2.21], ["C", 0.01, -15.55, 0.01], ["C", 4.45, -11.15, 0.0], ["C", -4.46, -15.56, 0.0], ["C", -4.44, -6.66, -4.46], ["C", 4.43, -13.34, 2.23], ["C", 6.68, -11.12, 2.23], ["C", -2.23, -15.56, 2.22], ["C", -2.23, -8.9, -4.46], ["C", 0.0, -6.67, -4.45], ["C", -6.68, -8.9, -4.45], ["C", -2.23, -11.11, -2.2], ["C", 0.0, -8.89, -2.23], ["C", 2.23, -6.66, -2.23], ["C", -6.69, -11.13, -2.22], ["C", -2.23, -13.34, 0.0], ["C", 0.01, -11.12, 0.0], ["C", 2.22, -8.88, 0.01], ["C", -4.46, -11.13, 0.0], ["C", 0.03, -13.34, 2.22], ["C", 2.22, -11.12, 2.21], ["C", 4.44, -8.88, 2.22], ["C", -4.47, -13.35, 2.21], ["C", -6.67, -6.67, -2.23], ["C", 2.22, -13.34, 4.46], ["C", 4.45, -11.12, 4.46], ["C", -4.45, -15.58, 4.44], ["C", -4.45, -8.89, -2.22], ["C", -2.22, -6.67, -2.22], ["C", 0.02, -4.45, -2.24], ["C", -8.89, -8.91, -2.24], ["C", -2.22, -8.89, 0.0], ["C", -0.01, -6.68, 0.0], ["C", 2.23, -4.45, 0.02], ["C", -6.67, -8.89, 0.0], ["C", -2.22, -11.13, 2.21], ["C", 0.01, -8.9, 2.23], ["C", 2.23, -6.67, 2.22], ["C", -6.67, -11.13, 2.21], ["C", -2.23, -13.33, 4.47], ["C", -0.02, -11.11, 4.46], ["C", 2.22, -8.89, 4.45], ["C", 4.45, -6.67, 4.47], ["C", 0.01, -17.77, -6.65], ["C", -6.68, -4.45, -0.02], ["C", 6.67, -17.78, -4.44], ["C", 8.87, -15.57, -4.44], ["C", 0.0, -20.02, -4.45], ["C", -4.43, -6.68, 0.0], ["C", -2.22, -4.45, 0.0], ["C", -0.02, -2.21, 0.0], ["C", -8.89, -6.68, 0.0], ["C", -4.45, -8.89, 2.21], ["C", -2.22, -6.67, 2.22], ["C", 0.0, -4.44, 2.23], ["C", -4.46, -15.56, -8.9], ["C", 2.21, -15.58, -6.65], ["C", 4.44, -13.34, -6.67], ["C", 6.65, -11.12, -6.68], ["C", -2.21, -15.58, -6.65], ["C", 4.45, -15.56, -4.45], ["C", 6.66, -13.34, -4.44], ["C", -2.23, -13.33, -8.88], ["C", -0.02, -11.11, -8.9], ["C", 2.22, -8.9, -8.9], ["C", 4.45, -6.68, -8.89], ["C", -4.44, -11.1, -8.91], ["C", -0.01, -13.35, -6.66], ["O", 0.06, -15.64, -4.44], ["O", -2.23, -11.12, -6.69], ["O", 2.19, -13.34, -0.01], ["O", 2.22, -4.44, -4.43], ["O", 4.47, -6.68, 0.0], ["O", 2.14, -17.71, -4.44], ["Ta", 6.66, -13.34, -6.67], ["Ta", 2.21, -20.15, -4.44], ["Ta", 4.57, -17.78, -4.44], ["Ta", 6.63, -15.54, -4.45], ["Ta", 8.89, -13.35, -4.45], ["Ta", -0.02, -13.3, -8.88], ["Ta", 2.21, -11.11, -8.9], ["Ta", 4.45, -8.9, -8.9], ["Ta", -2.22, -17.74, -6.67], ["Ta", 0.01, -15.57, -6.81], ["Ta", 2.21, -13.38, -6.64], ["Ta", 4.4, -11.11, -6.67], ["Ta", -0.13, -17.91, -4.45], ["Ta", 2.34, -15.47, -4.44], ["Ta", 4.45, -13.33, -4.45], ["Ta", 6.7, -11.14, -4.45], ["Ta", 0.02, -20.01, -2.23], ["Ta", 2.22, -17.79, -2.1], ["Ta", 4.42, -15.57, -2.23], ["Ta", 6.65, -13.34, -2.22], ["Ta", -4.45, -13.32, -8.87], ["Ta", -2.24, -11.1, -9.04], ["Ta", -0.01, -8.91, -8.87], ["Ta", 2.23, -6.69, -8.89], ["Ta", -4.46, -15.57, -6.69], ["Ta", -2.21, -13.49, -6.66], ["Ta", 0.13, -11.12, -6.69], ["Ta", 2.21, -8.87, -6.7], ["Ta", 4.43, -6.67, -6.63], ["Ta", -2.37, -15.56, -4.43], ["Ta", -0.03, -13.19, -4.47], ["Ta", 2.22, -11.1, -4.43], ["Ta", 4.49, -8.91, -4.44], ["Ta", -2.22, -17.76, -2.22], ["Ta", 0.03, -15.55, -2.1], ["Ta", 2.21, -13.37, -2.36], ["Ta", 4.42, -11.13, -2.22], ["Ta", -0.02, -17.81, 0.01], ["Ta", 2.23, -15.67, -0.01], ["Ta", 4.55, -13.34, 0.0], ["Ta", 6.68, -11.13, 0.02], ["Ta", -4.57, -11.1, -6.7], ["Ta", -2.2, -8.77, -6.68], ["Ta", 0.01, -6.66, -6.66], ["Ta", 2.23, -4.45, -6.8], ["Ta", -4.43, -13.33, -4.46], ["Ta", -2.27, -11.11, -4.31], ["Ta", -0.03, -8.94, -4.46], ["Ta", 2.2, -6.8, -4.45], ["Ta", -4.47, -15.56, -2.19], ["Ta", -2.21, -13.37, -2.26], ["Ta", 0.03, -11.14, -2.2], ["Ta", 2.23, -8.87, -2.21], ["Ta", 4.42, -6.64, -2.36], ["Ta", -2.23, -15.59, -0.02], ["Ta", -0.16, -13.32, 0.0], ["Ta", 2.23, -10.99, 0.01], ["Ta", 4.45, -9.02, 0.01], ["Ta", -2.23, -17.66, 2.23], ["Ta", 0.03, -15.55, 2.19], ["Ta", 2.26, -13.35, 2.36], ["Ta", 4.44, -11.11, 2.22], ["Ta", -6.55, -11.11, -4.43], ["Ta", -4.44, -8.88, -4.47], ["Ta", -2.24, -6.67, -4.44], ["Ta", -0.12, -4.44, -4.45], ["Ta", -4.48, -11.13, -2.2], ["Ta", -2.23, -8.88, -2.23], ["Ta", 0.02, -6.64, -2.24], ["Ta", 2.24, -4.47, -2.08], ["Ta", -4.3, -13.33, 0.0], ["Ta", -2.23, -11.09, 0.0], ["Ta", 0.0, -8.9, 0.0], ["Ta", 2.1, -6.7, 0.0], ["Ta", -4.48, -15.55, 2.21], ["Ta", -2.23, -13.38, 2.25], ["Ta", 0.02, -11.14, 2.21], ["Ta", 2.24, -8.87, 2.23], ["Ta", 4.43, -6.67, 2.36], ["Ta", -2.22, -15.56, 4.45], ["Ta", -0.03, -13.31, 4.49], ["Ta", 2.22, -11.11, 4.43], ["Ta", 4.46, -8.92, 4.45], ["Ta", -6.68, -8.93, -2.25], ["Ta", -4.46, -6.68, -2.23], ["Ta", -2.2, -4.45, -2.22], ["Ta", 0.02, -2.26, -2.23], ["Ta", -6.67, -10.99, -0.01], ["Ta", -4.43, -8.89, 0.03], ["Ta", -2.2, -6.67, -0.01], ["Ta", 0.0, -4.45, 0.0], ["Ta", -4.47, -11.16, 2.22], ["Ta", -2.21, -8.88, 2.23], ["Ta", 0.01, -6.66, 2.24], ["Ta", 2.24, -4.47, 2.19], ["Ta", -4.43, -13.32, 4.45], ["Ta", -2.22, -11.11, 4.31], ["Ta", -0.01, -8.92, 4.44], ["Ta", -8.91, -8.86, -0.01], ["Ta", -6.65, -6.71, 0.0], ["Ta", -4.44, -4.47, -0.03], ["Ta", -2.25, -2.23, 0.01], ["Ta", -0.02, -22.21, -4.46], ["Ta", -6.68, -8.9, 2.23]]}, "run_times": ["relaxations with the learned potential PET-MAD, and not DFT, 4 runs (208 atoms): 22 to 41 s each on 4 vCPUs (AMD EPYC, Intel Xeon).", "PBEsol relaxation, in VASP, 4 runs (208 atoms): 468 to 1,901 s each on 32 vCPUs (AMD EPYC, Intel Xeon).", "r²SCAN single point with optical matrix elements, in VASP, 6 runs (208 atoms): 1,004 to 1,920 s each on 32 vCPUs (AMD EPYC, Intel Xeon).", "PBEsol single point with optical matrix elements, in VASP, 6 runs (208 atoms): 798 to 1,317 s each on 32 vCPUs (AMD EPYC).", "LDA single point with optical matrix elements, in VASP, 6 runs (208 atoms): 655 to 1,395 s each on 32 vCPUs (AMD EPYC)."]}